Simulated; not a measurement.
{"material": "Sc(0001) on TiAl-ended Ti₃AlC(111) (antiperovskite structure)", "family": "metal films on conducting carbides and nitrides", "design": {"metal": "Sc(0001)", "substrate": "Ti3AlC(111):TiAl"}, "interface": "Sc(0001) on TiAl-ended Ti₃AlC(111) (antiperovskite structure)", "metal_structure": "hcp", "model": "A clean film on a clean face, at 0 K. It is strained to a common cell with at least six of its atoms to a layer, and never to a smaller one or a multiple of that, even where the two lattices match, so it usually meets the face at many different sites. The work of adhesion is the work to part them, or twice the metal's surface energy if that is less. The contact angle follows from it by the Young–Dupré equation.", "method": "r²SCAN+rVV10 with PAW at 450 eV, in the DFT code. The learned potential PET-MAD searched for the face's reconstruction and the film's placing, and DFT relaxed the lowest that it found, with the ceramic's lower half held and the film's outer layers rigid. There is no dipole correction. Each material's crystal and surface energy, and an insulator's band edges, were calculated once beforehand, and aren't among this design's timed runs.", "check_against_measurements": {"summary": "The work of adhesion was compared with published wetting, mostly read at second hand (Samsonov 1980, Xiao 1996, Nicholas 1998, Frage 2002, and others). Nearly all is of liquid drops, whose works were divided by 0.78, the median ratio of the liquids' measured tensions to the calculated surface energies. Only six pairs on these crystals were scored, too few for a verdict. Changes between Ag, Cu, Co and Ni on TiN were 0.89 J/m² off, against 1.68 for predicting none. The one change of substrate was 2.7 J/m² off, against a single doubtful angle for Co on ZrN, so the least change is supported only for a change of metal. On TiN and TiC, Ag, Cu, Co and Sn came out 0.5 to 1.2 J/m² too high. Pairs that reacted in the laboratory or were disputed were left out, though some are allowed here, such as Co on TiC. The angle was not scored, and the height is unchecked. Those six are all on the rock salt structure. Two that were found later, Cu on Mo₂C and Ag on Ti₂SnC, were missed by 0.1 and 0.2 J/m². The second was calculated to wet fully, so its value is just twice silver's surface energy. The other structures are unchecked, as are films of Sb, Bi and compounds.", "properties": {"work of adhesion": {"bar": "missed, with an error in a change of 1.30 J/m² where at most 0.45 was allowed, on 4 independent changes where 8 were needed", "least_change_taken_as_resolved": "1.5 J/m²"}}}, "warnings": ["This face's ending names its highest atoms, or an ionic crystal's highest cation, which needn't make up its whole outer plane."], "work_of_adhesion_J_per_m2": 3.0, "work_to_part_J_per_m2": 3.42, "work_to_part_before_sides_relax_J_per_m2": 3.49, "work_to_part_by_PET_MAD_J_per_m2": 3.02, "given_back_as_sides_relax_J_per_m2": {"film": 0.02, "ceramic": 0.05}, "contact_angle_degrees": 0, "metal_surface_energy_J_per_m2": 1.5, "ceramic_surface_energy_mean_of_both_faces_J_per_m2": 2.89, "first_layer_above_highest_ceramic_atom_angstrom": 2.51, "first_layer_to_nearest_ceramic_atom": {"Sc–Ti": {"least_angstrom": 2.82, "mean_angstrom": 2.99, "film_atoms": 13, "film_atoms_near_the_least": 11, "near_means_within_angstrom": 0.35}, "Sc–Al": {"least_angstrom": 2.83, "mean_angstrom": 3.36, "film_atoms": 13, "film_atoms_near_the_least": 6, "near_means_within_angstrom": 0.35}, "Sc–C": {"least_angstrom": 3.85, "mean_angstrom": 4.36, "film_atoms": 13, "film_atoms_near_the_least": 6, "near_means_within_angstrom": 0.35}}, "in_the_top_angstrom_of_a_cell_of_the_bare_face": "1 Al and 3 Ti", "area_angstrom2": 119.9, "film_principal_strains": [-0.0166, -0.0166], "angle_as_laid_between_film_shortest_in_plane_bond_and_face_shortest_repeat_degrees": 13.9, "k_mesh": [3, 3, 1], "crystals": ["Ti₃AlC is indexed in Pm-3m, with a = 4.160 Å, as DFT relaxed it. It started from the Materials Project's entry mp-3271, which PET-MAD relaxed first."], "structure_relaxed_by_PET_MAD": {"cell_angstrom": [[-5.884, 10.191, 0.0], [-11.767, 0.0, 0.0], [0.0, 0.0, 29.753]], "elements": ["Ti", "Ti", "Ti", "Ti", "Ti", "Ti", "Ti", "Ti", "Ti", "Ti", "Ti", "Ti", "Al", "Al", "Al", "Al", "C", "C", "C", "C", "Ti", "Ti", "Ti", "Ti", "Ti", "Ti", "Ti", "Ti", "Ti", "Ti", "Ti", "Ti", "Al", "Al", "Al", "Al", "C", "C", "C", "C", "Ti", "Ti", "Ti", "Ti", "Ti", "Ti", "Ti", "Ti", "Ti", "Ti", "Ti", "Ti", "Al", "Al", "Al", "Al", "C", "C", "C", "C", "Ti", "Ti", "Ti", "Ti", "Ti", "Ti", "Ti", "Ti", "Ti", "Ti", "Ti", "Ti", "Al", "Al", "Al", "Al", "C", "C", "C", "C", "Sc", "Sc", "Sc", "Sc", "Sc", "Sc", "Sc", "Sc", "Sc", "Sc", "Sc", "Sc", "Sc", "Sc", "Sc", "Sc", "Sc", "Sc", "Sc", "Sc", "Sc", "Sc", "Sc", "Sc", "Sc", "Sc", "Sc", "Sc", "Sc", "Sc", "Sc", "Sc", "Sc", "Sc", "Sc", "Sc", "Sc", "Sc", "Sc", "Sc", "Sc", "Sc", "Sc", "Sc", "Sc", "Sc", "Sc", "Sc", "Sc", "Sc", "Sc", "Sc"], "positions_angstrom": [[-4.388, 5.852, 13.731], [-1.478, 0.919, 13.784], [-10.211, 6.06, 13.665], [-7.454, 0.831, 13.726], [-5.847, 8.432, 13.722], [-3.006, 3.373, 13.76], [-11.712, 8.561, 13.713], [-8.964, 3.411, 13.653], [-7.3, 5.81, 13.663], [-4.383, 0.81, 13.775], [-13.2, 6.014, 13.745], [-10.412, 0.882, 13.702], [-8.682, 8.48, 13.698], [-5.972, 3.265, 13.674], [-14.727, 8.488, 13.825], [-11.83, 3.53, 13.682], [-5.856, 6.752, 12.535], [-2.953, 1.694, 12.54], [-11.754, 6.836, 12.532], [-8.882, 1.69, 12.525], [-7.341, 7.604, 11.326], [-4.42, 2.531, 11.329], [-13.242, 7.668, 11.353], [-10.326, 2.544, 11.317], [-2.932, -0.006, 11.344], [-5.863, 5.067, 11.33], [-8.857, -0.017, 11.353], [-11.75, 5.123, 11.329], [-10.288, 7.665, 11.327], [-7.392, 2.541, 11.326], [-4.394, 7.624, 11.354], [-1.48, 2.551, 11.34], [-5.896, 0.016, 11.364], [-8.826, 5.096, 11.344], [-11.784, -0.013, 11.361], [-14.693, 5.096, 11.368], [-8.814, 8.493, 10.128], [-5.892, 3.384, 10.125], [-14.712, 8.491, 10.133], [-11.78, 3.408, 10.127], [-10.296, 9.342, 8.925], [-7.355, 4.246, 8.925], [-16.18, 9.342, 8.925], [-13.238, 4.246, 8.925], [-8.826, 6.794, 8.925], [-5.884, 1.698, 8.925], [-14.709, 6.794, 8.925], [-11.767, 1.698, 8.925], [-7.355, 9.342, 8.925], [-4.413, 4.246, 8.925], [-13.238, 9.342, 8.925], [-10.296, 4.246, 8.925], [-5.884, 6.794, 8.925], [-2.942, 1.698, 8.925], [-11.767, 6.794, 8.925], [-8.826, 1.698, 8.925], [-5.884, 0.0, 7.68], [-8.826, 5.096, 7.68], [-0.0, 0.0, 7.68], [-2.942, 5.096, 7.68], [-4.421, 5.949, 6.455], [-1.479, 0.854, 6.455], [-10.305, 5.949, 6.455], [-7.363, 0.854, 6.455], [-5.885, 8.485, 6.454], [-2.943, 3.39, 6.454], [-11.769, 8.485, 6.454], [-8.827, 3.39, 6.454], [-7.349, 5.95, 6.453], [-4.407, 0.854, 6.453], [-13.232, 5.95, 6.453], [-10.29, 0.854, 6.453], [-8.826, 8.492, 6.577], [-5.884, 3.397, 6.577], [-14.71, 8.492, 6.577], [-11.768, 3.397, 6.577], [-5.884, 6.795, 5.5], [-2.943, 1.7, 5.5], [-11.768, 6.795, 5.5], [-8.826, 1.7, 5.5], [-13.016, 7.906, 16.304], [-15.153, 10.314, 16.298], [-18.426, 9.606, 16.321], [-21.657, 8.731, 16.261], [-17.455, 12.602, 16.268], [-20.675, 11.89, 16.465], [-23.755, 11.073, 16.33], [-19.84, 14.977, 16.326], [-22.917, 14.33, 16.267], [-26.011, 13.462, 16.408], [-22.06, 17.46, 16.317], [-25.253, 16.677, 16.384], [-16.666, 15.718, 16.382], [-23.404, 9.26, 19.015], [-13.877, 11.624, 19.012], [-17.056, 10.834, 19.012], [-20.248, 10.04, 19.034], [-16.152, 13.956, 18.994], [-19.311, 13.182, 19.036], [-22.501, 12.426, 19.031], [-18.431, 16.305, 19.013], [-21.597, 15.551, 19.014], [-24.753, 14.774, 18.996], [-14.8, 8.487, 19.004], [-17.987, 7.717, 19.014], [-27.042, 17.103, 18.991], [-12.997, 7.971, 21.66], [-15.26, 10.323, 21.66], [-18.428, 9.539, 21.66], [-21.596, 8.755, 21.66], [-17.523, 12.674, 21.66], [-20.691, 11.89, 21.66], [-23.859, 11.106, 21.66], [-19.786, 15.026, 21.66], [-22.954, 14.242, 21.66], [-26.122, 13.458, 21.66], [-22.048, 17.378, 21.66], [-25.217, 16.594, 21.66], [-16.617, 15.81, 21.66], [-23.406, 9.277, 24.253], [-13.902, 11.629, 24.253], [-17.07, 10.845, 24.253], [-20.238, 10.061, 24.253], [-16.165, 13.981, 24.253], [-19.333, 13.197, 24.253], [-22.501, 12.413, 24.253], [-18.428, 16.332, 24.253], [-21.596, 15.549, 24.253], [-24.764, 14.765, 24.253], [-14.807, 8.494, 24.253], [-17.975, 7.71, 24.253], [-27.027, 17.116, 24.253]]}, "structure_relaxed_by_DFT": {"cell_angstrom": [[-5.884, 10.191, 0.0], [-11.767, 0.0, 0.0], [0.0, 0.0, 29.753]], "elements": ["Ti", "Ti", "Ti", "Ti", "Ti", "Ti", "Ti", "Ti", "Ti", "Ti", "Ti", "Ti", "Al", "Al", "Al", "Al", "C", "C", "C", "C", "Ti", "Ti", "Ti", "Ti", "Ti", "Ti", "Ti", "Ti", "Ti", "Ti", "Ti", "Ti", "Al", "Al", "Al", "Al", "C", "C", "C", "C", "Ti", "Ti", "Ti", "Ti", "Ti", "Ti", "Ti", "Ti", "Ti", "Ti", "Ti", "Ti", "Al", "Al", "Al", "Al", "C", "C", "C", "C", "Ti", "Ti", "Ti", "Ti", "Ti", "Ti", "Ti", "Ti", "Ti", "Ti", "Ti", "Ti", "Al", "Al", "Al", "Al", "C", "C", "C", "C", "Sc", "Sc", "Sc", "Sc", "Sc", "Sc", "Sc", "Sc", "Sc", "Sc", "Sc", "Sc", "Sc", "Sc", "Sc", "Sc", "Sc", "Sc", "Sc", "Sc", "Sc", "Sc", "Sc", "Sc", "Sc", "Sc", "Sc", "Sc", "Sc", "Sc", "Sc", "Sc", "Sc", "Sc", "Sc", "Sc", "Sc", "Sc", "Sc", "Sc", "Sc", "Sc", "Sc", "Sc", "Sc", "Sc", "Sc", "Sc", "Sc", "Sc", "Sc", "Sc"], "positions_angstrom": [[-4.363, 5.833, 13.716], [-1.431, 0.894, 13.763], [-10.194, 6.023, 13.64], [-7.391, 0.814, 13.674], [-5.851, 8.498, 13.662], [-2.988, 3.423, 13.734], [-11.705, 8.585, 13.7], [-8.921, 3.445, 13.638], [-7.324, 5.828, 13.646], [-4.414, 0.783, 13.747], [-13.242, 5.988, 13.69], [-10.43, 0.889, 13.685], [-8.698, 8.479, 13.673], [-5.954, 3.285, 13.641], [-14.725, 8.494, 13.798], [-11.806, 3.522, 13.653], [-5.853, 6.761, 12.549], [-2.944, 1.695, 12.569], [-11.75, 6.832, 12.548], [-8.866, 1.696, 12.544], [-7.338, 7.604, 11.313], [-4.399, 2.542, 11.327], [-13.233, 7.674, 11.35], [-10.313, 2.545, 11.31], [-2.94, 0.006, 11.337], [-5.86, 5.077, 11.32], [-8.86, -0.007, 11.345], [-11.743, 5.131, 11.311], [-10.294, 7.672, 11.317], [-7.391, 2.548, 11.308], [-4.395, 7.623, 11.341], [-1.474, 2.544, 11.338], [-5.89, 0.017, 11.336], [-8.822, 5.097, 11.322], [-11.782, -0.009, 11.334], [-14.69, 5.092, 11.339], [-8.811, 8.497, 10.126], [-5.886, 3.384, 10.124], [-14.709, 8.493, 10.129], [-11.779, 3.408, 10.124], [-10.296, 9.342, 8.925], [-7.355, 4.246, 8.925], [-16.18, 9.342, 8.925], [-13.238, 4.246, 8.925], [-8.826, 6.794, 8.925], [-5.884, 1.698, 8.925], [-14.709, 6.794, 8.925], [-11.767, 1.698, 8.925], [-7.355, 9.342, 8.925], [-4.413, 4.246, 8.925], [-13.238, 9.342, 8.925], [-10.296, 4.246, 8.925], [-5.884, 6.794, 8.925], [-2.942, 1.698, 8.925], [-11.767, 6.794, 8.925], [-8.826, 1.698, 8.925], [-5.884, 0.0, 7.68], [-8.826, 5.096, 7.68], [-0.0, 0.0, 7.68], [-2.942, 5.096, 7.68], [-4.421, 5.949, 6.455], [-1.479, 0.854, 6.455], [-10.305, 5.949, 6.455], [-7.363, 0.854, 6.455], [-5.885, 8.485, 6.454], [-2.943, 3.39, 6.454], [-11.769, 8.485, 6.454], [-8.827, 3.39, 6.454], [-7.349, 5.95, 6.453], [-4.407, 0.854, 6.453], [-13.232, 5.95, 6.453], [-10.29, 0.854, 6.453], [-8.826, 8.492, 6.577], [-5.884, 3.397, 6.577], [-14.71, 8.492, 6.577], [-11.768, 3.397, 6.577], [-5.884, 6.795, 5.5], [-2.943, 1.7, 5.5], [-11.768, 6.795, 5.5], [-8.826, 1.7, 5.5], [-13.017, 7.905, 16.265], [-15.162, 10.314, 16.266], [-18.418, 9.6, 16.272], [-21.624, 8.769, 16.267], [-17.508, 12.618, 16.262], [-20.673, 11.889, 16.417], [-23.764, 11.065, 16.279], [-19.848, 14.994, 16.279], [-22.916, 14.284, 16.262], [-26.058, 13.457, 16.404], [-22.066, 17.455, 16.27], [-25.246, 16.636, 16.382], [-16.65, 15.754, 16.375], [-23.401, 9.265, 18.935], [-13.876, 11.618, 18.945], [-17.053, 10.84, 18.934], [-20.231, 10.048, 18.955], [-16.145, 13.962, 18.932], [-19.318, 13.197, 18.956], [-22.5, 12.418, 18.95], [-18.438, 16.317, 18.94], [-21.597, 15.556, 18.934], [-24.756, 14.784, 18.934], [-14.799, 8.492, 18.892], [-17.973, 7.725, 18.941], [-27.042, 17.102, 18.929], [-12.992, 7.969, 21.559], [-15.255, 10.32, 21.559], [-18.423, 9.536, 21.559], [-21.591, 8.753, 21.559], [-17.518, 12.672, 21.559], [-20.686, 11.888, 21.559], [-23.854, 11.104, 21.559], [-19.781, 15.024, 21.559], [-22.949, 14.24, 21.559], [-26.117, 13.456, 21.559], [-22.044, 17.376, 21.559], [-25.212, 16.592, 21.559], [-16.613, 15.808, 21.559], [-23.402, 9.275, 24.152], [-13.897, 11.627, 24.152], [-17.065, 10.843, 24.152], [-20.233, 10.059, 24.152], [-16.16, 13.979, 24.152], [-19.328, 13.195, 24.152], [-22.496, 12.411, 24.152], [-18.423, 16.33, 24.152], [-21.591, 15.546, 24.152], [-24.759, 14.762, 24.152], [-14.802, 8.491, 24.152], [-17.97, 7.707, 24.152], [-27.022, 17.114, 24.152]]}, "work_of_adhesion_is_capped": "The calculated work to part is larger than the metal's own work of cohesion, so the work of adhesion is the latter. The work to part is the interface's, and a margin of under about 0.1 J/m² doesn't settle which would break first.", "run_times": ["search of a film's placings with PET-MAD (132 atoms): 96 s on 16 vCPUs (Intel Xeon).", "r²SCAN+rVV10 relaxation of a slab, 5 runs (52 to 132 atoms): 49 to 735 s each on 16 vCPUs (AMD EPYC, Intel Xeon)."]}